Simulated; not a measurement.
{"formula": "YMg2Rh3", "space_group": "P-3m1", "property": "relaxed structure and formation energy", "method": {"name": "r²SCAN", "program": "dft", "known_error": "On alloys and other crystals with few anions or none in our tests, it missed measured formation enthalpies by 0.05 eV per atom and volumes by 1.5% on average. Its competing phases and elements may have used any of our builds. Put on one zero, their energies agreed within 0.13 meV per atom in nine of ten, but about one magnetic run in fifty ended in another state."}, "notes": ["A learned potential took the relaxation's first steps, and DFT finished it. No distortion of lower symmetry was looked for, except any that an order of spins or orbitals brings, so the crystal may be unstable against one.", "The hull is built from a list of measured and predicted phases of these elements, in the same method. Most of those were relaxed by a learned potential and then loosely by DFT, which in a few left the potential's cell as it was.", "In our tests the cohesive energies of 22 transition metals missed by 0.4 eV per atom on average, and a compound carries its elements' errors in proportion.", "The states at the Fermi level are averaged over about 0.1 eV.", "A label such as Mg1 counts that element's sites, in the structure's order.", "The formation energy is relative to hcp Y (ferromagnetic in r²SCAN, unlike the real metal; the moments lower that metal by about 40 meV per Y atom), hcp Mg and fcc Rh."], "values": {"formation_energy_eV_per_atom": -0.626, "energy_above_hull_meV_per_atom": 8, "cohesive_energy_eV_per_atom": 4.6, "band_gap_eV": 0.0, "states_at_fermi_level_per_eV_per_atom": 0.48, "unenhanced_sommerfeld_coefficient_mJ_per_K2_per_mol_of_atoms": 1.13, "density_g_per_cm3": 7.48, "volume_Å3_per_atom": 16.5, "magnetic_order": "none", "dimensions_of_bonding": 3, "is_polar": false, "nearest_neighbours_Å": {"Mg–Rh": 2.62, "Y–Rh": 2.77}, "neighbours": {"Y": "8 Rh at 2.77 to 2.86 Å and 6 Mg (3 at 3.24 and 3 at 3.25 Å)", "Mg1": "8 Rh (6 at 2.78 and 2 at 2.89 Å) and 6 Y at 3.25 Å", "Mg2": "8 Rh (2 at 2.69 and 6 at 2.76 Å) and 6 Mg at 3.14 Å", "Mg3": "8 Rh at 2.62 to 2.90 Å, 3 Mg at 3.14 Å and 3 Y at 3.24 Å", "Rh1": "5 Mg (1 at 2.69, 3 at 2.78 and 1 at 2.89 Å), 3 Y at 2.78 Å and 6 Rh (3 at 3.18 and 3 at 3.26 Å)", "Rh2": "7 Mg (1 at 2.62, 3 at 2.75 and 3 at 2.76 Å), 1 Y at 2.77 Å and 6 Rh (3 at 3.15 and 3 at 3.18 Å)", "Rh3": "4 Mg (3 at 2.78 and 1 at 2.90 Å), 4 Y (3 at 2.80 and 1 at 2.86 Å) and 6 Rh (3 at 3.21 and 3 at 3.26 Å)"}, "lowest_mixture_of_other_formulas": [{"formula": "YMg5Rh6", "space_group": "Cmmm", "share_of_atoms": 0.5, "formation_energy_eV_per_atom": -0.549, "structure_is_from": "Alexandria"}, {"formula": "YMgRh2", "space_group": "Fm-3m", "share_of_atoms": 0.5, "formation_energy_eV_per_atom": -0.704, "structure_is_from": "the Materials Project"}], "energy_above_that_mixture_meV_per_atom": 1}, "structure": {"cell": {"a": 4.528, "c": 11.153}, "sites": [["Y", "2d", "1/3", "2/3", 0.1727], ["Mg", "1a", 0, 0, 0], ["Mg", "1b", 0, 0, 0.5], ["Mg", "2d", "1/3", "2/3", 0.656], ["Rh", "2c", 0, 0, 0.2589], ["Rh", "2d", "1/3", "2/3", 0.4211], ["Rh", "2d", "1/3", "2/3", 0.9163]], "relaxed_in": "r²SCAN", "before_relaxation": {"source": "a calculated one from the Alexandria database", "space_group": "P-3m1", "cell": {"a": 4.564, "c": 11.248}, "sites": [["Y", "2d", "1/3", "2/3", 0.1724], ["Mg", "1a", 0, 0, 0], ["Mg", "1b", 0, 0, 0.5], ["Mg", "2d", "1/3", "2/3", 0.657], ["Rh", "2c", 0, 0, 0.2588], ["Rh", "2d", "1/3", "2/3", 0.4215], ["Rh", "2d", "1/3", "2/3", 0.9165]]}}, "notes_on_the_results": {"notes": ["The crystal lies 8 meV per atom above another structure of this formula, one from our own calculations in space group P-3m1 too but with its atoms arranged differently. That structure has a formation energy of −0.634 eV per atom and 16.5 Å³ per atom, and is listed with 6 atoms in its primitive cell. On its own mesh of k-points, that structure's gap is zero in r²SCAN.", "The relaxed crystal is itself among the listed phases, one from Alexandria.", "No lower state came from starting with parallel spins."]}, "run_times": {"relaxation_and_ground_state": ["The learned potential PET-MAD, first guess at the structure, which DFT may not use (12 atoms): 16 s on 4 vCPUs (AMD EPYC).", "r²SCAN single point, 5 runs (12 atoms): from 11 s (50 k-points, spin-polarised) to 33 s (605 k-points) on 4 vCPUs, summing to 96 s.", "r²SCAN relaxation (12 atoms, 243 k-points, 4 steps): 14 s on 4 vCPUs (AMD EPYC).", "r²SCAN single point with band energies (12 atoms, 243 k-points, bands at 139 k-points): 10 s on 16 vCPUs (AMD EPYC).", "Together these used 11 vCPU-minutes."]}}